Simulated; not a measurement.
{"formula": "Ba4As", "space_group": "Fdd2", "property": "orbital make-up of the electronic states", "method": {"name": "r²SCAN+rVV10, with Löwdin's projections of the states", "program": "our DFT code", "known_error": "In our tests on 61 crystals, our DFT code and VASP agreed within 0.05 eV on a centre and 1 point on a share nine times in ten, but another choice of orbitals often changes a share by 10 to 60% of itself, and typically moves a centre by 0.1 eV, or by 0.3 for an early metal's d and 0.7 for a metal's p."}, "notes": ["Our DFT code projects the states on free atoms' orbitals, made orthogonal by Löwdin's method, and our own script averages over energy, so counts and shares are approximate.", "A shell's centre is the mean energy of the middle 80% of its filled states, over all its element's atoms, and its marks are the means around their 10% and 90% points. Its count includes its share of the bonds, so a formally empty shell has one too.", "Energies are from the Fermi level, and states are counted down to −17 eV. A shell may have gaps between its marks, so its centre is a mean and needn't be a level. Weight in a distant band can pull a mark far out, and the centre too.", "Densities of states are of both spins, and are converged to about 5%, except beside narrow peaks and in dips. Those at the Fermi level are averaged over about 0.1 eV, so beside a steep edge they take in its tail.", "The rest of the states lies in shells that aren't named, such as most elements' outer s, or in no orbital, as between the atoms. Most metals' empty p shells aren't projected on, so their neighbours' counts and shares take in part of that weight.", "The empty d shell of Ba is projected on for the shares, and not for the counts.", "The d shell of Ba is wide enough to take in part of the neighbours' states, so its weight at the Fermi level can be too high.", "These states are calculated without spin–orbit coupling, which would split Ba 5p."], "caution": "The crystal's structure or ground state is in some doubt; see the notes after the results.", "structure": {"cell": {"a": 15.373, "b": 15.609, "c": 9.225}, "sites": [["Ba", "16b", 0.1284, 0.091, 0.012], ["Ba", "16b", 0.1194, 0.0861, 0.5], ["As", "8a", 0, 0, 0.2358]], "relaxed_in": "r²SCAN+rVV10", "starting_structure": "a calculated one from the Alexandria database"}, "values": {"filled_shells": {"Ba 5p": {"electrons_per_atom": 6.0, "centre_eV": -14.6, "lower_mark_eV": -14.8, "upper_mark_eV": -14.4}, "As 4s": {"electrons_per_atom": 1.9, "centre_eV": -9.99, "lower_mark_eV": -11.2, "upper_mark_eV": -9.1}, "As 4p": {"electrons_per_atom": 5.0, "centre_eV": -2.14, "lower_mark_eV": -2.7, "upper_mark_eV": -1.3}}, "states_at_the_fermi_level_per_eV_per_atom": 0.15, "mean_states_per_eV_per_atom_in_ranges_from_the_fermi_level": {"−1.5 to 0 eV": 0.65, "−0.3 to 0 eV": 0.55, "0 to 0.3 eV": 0.62, "0 to 1.5 eV": 1.47}, "shares_at_the_fermi_level_percent": {"Ba 5d": 74, "As 4p": 3, "As 4s": 1, "the rest": 22}, "states_at_the_fermi_level_per_eV_per_atom_of_its_element": {"Ba 5d": 0.13, "As 4s": 0.005, "As 4p": 0.025}}, "ground_state": {"method": "r²SCAN+rVV10", "program": "our DFT code", "energy_above_hull_meV_per_atom": 60, "magnetic_order": "ferromagnetic", "kind_of_order_is_decided_in_this_method": false}, "notes_on_the_results": {"notes": ["Within 1.5 eV of the Fermi level the density of states, per eV and atom and averaged over about 0.1 eV, is highest (2.20) at +0.60 eV. Within 1.5 eV of the Fermi level it is lowest (0.15) at the Fermi level.", "The remaining notes are on the crystal's structure and ground state.", "DFT often gives a metal weak moments that the real one lacks, so this one's may not be real.", "The ground state's bands, in r²SCAN+rVV10, touch or overlap only slightly, and that functional can close a real gap."]}, "run_times": {"this_property": ["Our DFT code, r²SCAN+rVV10 single point with density of states, 2 runs (10 atoms, 5×5×5 k-mesh, 10×10×10 k-mesh for the density of states, spin-polarised): 8.0 to 10 min each on 16 vCPUs (AMD EPYC).", "Of these, the runs added for the analysis of the shells (methods run: r²SCAN+rVV10) used 2.1 vCPU-hours.", "Of these, the runs added for the analysis of the Fermi level (methods run: r²SCAN+rVV10) used 2.8 vCPU-hours.", "A calculation may also rest on runs that weren't added for it."]}}